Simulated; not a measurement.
{"formula": "Na2PdS8O26", "space_group": "P2_1/c", "property": "effective masses", "method": {"name": "r²SCAN without spin–orbit coupling or phonons, as the bare bands' conductivity masses, averaged over each edge's carriers at 300 K", "program": "The DFT code and BoltzTraP2 26.3.1"}, "notes": ["A carrier's mass is the harmonic mean over directions.", "The distance to the next band is the least at one k-point, among the states within 0.1 eV of the edge.", "A density-of-states mass gives the effective density of states at 300 K, and can lie under the conductivity mass where a band isn't parabolic.", "Values are capped at 50 mₑ. A heavier mass is only rough, and the interpolation's noise can make it far too light.", "Coordinates of k are in the reciprocal axes of the conventional cell.", "The remaining notes are on the crystal's structure and ground state.", "In our tests on compounds of Rh, Ir, Pd, Pt or Au with oxygen or a halogen, the gap in r²SCAN was typically 30 to 50% narrower than HSE06's, which may itself be too wide."], "caution": "Some of these results are doubtful; see the notes after them.", "structure": {"cell": {"a": 7.07, "b": 16.082, "c": 9.326, "beta": 101.02}, "sites": [["Na", "4e", 0.2508, 0.123, 0.6182], ["Pd", "2a", 0, 0, 0], ["S", "4e", 0.155, 0.7055, 0.1963], ["S", "4e", 0.2178, 0.6168, 0.7393], ["S", "4e", 0.2859, 0.1503, 0.0483], ["S", "4e", 0.4575, 0.5889, 0.191], ["O", "4e", 0.0043, 0.6609, 0.1068], ["O", "4e", 0.0605, 0.6023, 0.8117], ["O", "4e", 0.1209, 0.1057, 0.0886], ["O", "4e", 0.1492, 0.7044, 0.6352], ["O", "4e", 0.1863, 0.7041, 0.3505], ["O", "4e", 0.2292, 0.5603, 0.6164], ["O", "4e", 0.3057, 0.2309, 0.1137], ["O", "4e", 0.3129, 0.5264, 0.1654], ["O", "4e", 0.312, 0.1393, 0.9019], ["O", "4e", 0.3595, 0.6782, 0.1471], ["O", "4e", 0.3809, 0.0877, 0.3786], ["O", "4e", 0.4033, 0.6343, 0.8238], ["O", "4e", 0.4814, 0.0946, 0.1389]], "relaxed_in": "r²SCAN", "starting_structure": "a calculated one from the Materials Project"}, "values": {"electron_mass_mₑ": 45, "electron_masses_by_direction_mₑ": {"along b": 26, "at 23° from [101]": 37, "at 7° from [10−1]": "over 50"}, "electron_density_of_states_mass_mₑ": 18, "effective_density_of_conduction_states_at_300_K_per_cm3": 1.9e+21, "conduction_bottom_at": "Γ", "distance_to_the_next_conduction_band_eV": 0.0, "hole_mass_mₑ": "over 50", "hole_masses_by_direction_mₑ": {"along b": "over 50", "at 24° from the normal to the bc plane": "over 50", "at 9° from [10−1]": "over 50"}, "hole_density_of_states_mass_mₑ": 26, "effective_density_of_valence_states_at_300_K_per_cm3": 3.3e+21, "valence_top_at": "Γ", "distance_to_the_next_valence_band_eV": 0.0}, "ground_state": {"method": "r²SCAN", "program": "dft", "energy_above_hull_meV_per_atom": 0, "magnetic_order": "none"}, "notes_on_the_results": {"notes": ["Electrons, whose edge lies at Γ: 25.9 mₑ along b, 36.7 at 23° from [101] and over 1500 at 7° from [10−1], with a harmonic mean of 45.1. Their density-of-states mass, with all bands and valleys, is 17.8 mₑ. At the edge's own wavevector, the next band lies 0.04 eV higher. Among the states within 0.1 eV of the edge, that vertical distance falls to zero.", "Holes, whose edge lies at Γ: 780 mₑ along b, 1600 at 24° from the normal to the bc plane and 4500 at 9° from [10−1], with a harmonic mean of 1400. Their density-of-states mass, with all bands and valleys, is 25.7 mₑ. At the edge's own wavevector, the next band lies 0.01 eV lower. Among the states within 0.1 eV of the edge, that vertical distance falls to zero.", "With spin–orbit coupling the conduction bottom is at a point near k = (0.29, 0, 0.42), so the electrons' masses may differ from these.", "The gap of these bands, 2.19 eV, is well under HSE06's with spin–orbit coupling, 3.89, so their edges may be other states than the real ones, or have other shapes.", "The interpolation failed our checks on a uniform k-mesh of 60 points, so these masses are from one of 140, with any finer points near the band edges."], "on_the_method": {"known_error": "We have no test on bands as narrow as its electrons' and holes', whose masses depend strongly on the functional, and whose real carriers often hop as small polarons."}}, "run_times": {"this_property": ["r²SCAN single point with band energies, 10 runs (74 atoms, 12 k-points): from 12 s (bands at 2 k-points) to 4.0 min (bands at 320 k-points) on 16 vCPUs, summing to 17 min.", "BoltzTraP2, band interpolation and Boltzmann transport, 2 runs (74 atoms, 6 bands): 2 s (24 irreducible k-points) and 3 s (196 irreducible k-points) on 4 vCPUs (AMD EPYC).", "Together these used 4.6 vCPU-hours."]}}